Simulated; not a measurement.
{"material": "amorphous SiO₂/largely crystalline HfO₂ with an oxide layer of 75% Dy and 25% Cs", "family": "dipole layers between amorphous silica and largely crystalline hafnia", "design": {"dopant": "Dy", "codopant": "Cs", "share": 25}, "added_cations_1e14_per_cm2": {"Cs": 1.81, "Dy": 5.44}, "method": "Learned potentials made this structure. NEP89 quenched the two films, and PET-MAD relaxed them, and then, with every mass set to 25 u, melted the middle of the stack at 5000 K, held it at 3200 K for 4.5 ps, cooled it to 1400 K in 9 ps and then to 100 K, and relaxed it. r²SCAN in our DFT code at 500 eV (PAW, Γ point, dipole correction) then relaxed it for up to 12 steps, towards 0.12 eV/Å. Atoms tagged 0 stayed where the potentials put them, and those tagged 2 moved as one body. The undoped stacks' and crystalline oxides' values were calculated beforehand in our DFT code, with the same PAW files. A threshold shift is the vacuum step of a blank, which is the same stack with a layer of HfO₂, less this stack's. The learned potential is poor for open 4f shells, so it melted Y in place of Dy, and only the DFT relaxation tells the two apart. There Dy is trivalent, with its 4f electrons held in the core, so their levels are left out of the gap.", "check_against_measurements": "This method missed its check: for six elements, differences between mean shifts were 0.32 V off, where 0.25 was allowed and predicting no change gives 0.44. That supports a large change's direction, and not its size. The other quantities are unchecked. No measured shift was compared for Cs. Measured with Dy alone, in other stacks: about −0.25 V from a 1 nm cap, of which an unknown share reached the interface (Van Elshocht et al., Journal of Vacuum Science and Technology B 27, 209, 2009).", "limits": "There is no silicon channel, gate metal or fixed charge, and the layer was put at the interface by hand. The potentials have no explicit long-range electrostatics. PET-MAD's energies favour large dipoles more than r²SCAN's do, so it probably exaggerates differences between layers. The slab's free faces can set its gap. The melt's height is fixed by an assumed volume for each oxide, which the added thickness mostly repeats.", "note": "This is one small glass. Its step scatters from glass to glass by 0.6 to 1.2 V, depending on the layer, so only the mean of many is a prediction. A state's shares are as our DFT code divides it among the atoms, and another division would give other shares.", "caution": "Some of these results are doubtful; see the notes after them.", "zero_of_the_shifts": "The blank only adds HfO₂ to HfO₂, which should shift nothing, yet its vacuum step lies 0.26 ± 0.05 V from that of the stack with no layer, for an unknown cause. So the zero of these shifts is unsure by about that much, and those from the blank were mostly more negative than the measured ones.", "threshold_shift_of_all_cells_V": {"mean": -0.76, "standard_error": 0.079, "cells": 125, "mean_from_the_stack_with_no_layer": -0.489}, "r2SCAN": {"vacuum_step_hafnia_less_silica_eV": -1.157, "slab_gap_eV": 4.015, "highest_filled_state_shares": {"O": 0.95, "Si": 0.03, "Hf": 0.0, "Dy": 0.02, "Cs": 0.0}, "lowest_empty_state_shares": {"O": 0.41, "Si": 0.0, "Hf": 0.58, "Dy": 0.01, "Cs": 0.0}, "threshold_shift_V": -0.261, "largest_force_left_eV_per_angstrom": 0.093, "dopants": {"Cs": {"effective_coordination_number": 7.15, "oxygen_bond_angstrom": 3.131, "share_of_its_oxygens_on_Si": 0.57, "share_of_its_oxygens_on_Hf": 0.5}, "Dy": {"effective_coordination_number": 4.96, "oxygen_bond_angstrom": 2.239, "share_of_its_oxygens_on_Si": 0.65, "share_of_its_oxygens_on_Hf": 0.3}}, "Si_O_Si_bridges": 41, "oxygens_on_one_Si": 14, "O_O_bonds": 0}, "structure_from_the_learned_potentials": {"cell_angstrom": [10.5, 10.5, 30.0], "elements": "O O O O O O Si O O O O O Si Si O O Si O O Si O O Si Si O O O Si O Si Si O O O O O Si O O O Si O O Si Si Si O Si Si Si Si Si O O Si Si O O O O O Si O O Si O O O O O O O Hf O Hf Hf O Hf Hf Hf O Hf O O O O O O O Hf Hf O Hf Hf O O O O Hf O O O Hf O O O O Hf O O O O O Hf O O O Hf Hf Hf O Hf O O O Hf Hf O O O O O O O O O O Hf Hf O O O Hf O Dy O O O O Cs Cs Dy Dy O O Dy Dy O O O Dy O", "tags": "110111010000111101000011111101010110011010100010111110011111100110000001211121212222122121212111212211212112111221112111122221221122122221211122111111111111111111", "positions_angstrom": [[6.478, 2.784, 12.02], [1.64, 9.752, 13.354], [5.738, 10.232, 6.511], [7.321, 0.177, 15.023], [2.95, 4.716, 12.51], [4.628, 0.504, 10.887], [6.43, 6.566, 7.739], [0.82, 6.363, 12.333], [1.25, 0.537, 7.624], [0.655, 1.933, 5.504], [3.642, 8.702, 6.949], [6.142, 5.999, 9.261], [6.732, 3.726, 13.362], [5.256, 7.084, 10.184], [10.061, 1.332, 9.289], [7.19, 0.336, 11.197], [0.728, 7.141, 8.14], [2.311, 1.797, 9.642], [9.621, 7.134, 5.593], [8.644, 1.46, 8.478], [10.139, 5.967, 7.897], [3.02, 0.403, 5.831], [4.216, 5.685, 12.841], [10.447, 2.224, 12.516], [10.473, 9.741, 18.703], [8.956, 2.058, 11.94], [9.021, 6.926, 11.452], [1.392, 4.929, 12.874], [0.461, 9.756, 5.398], [6.719, 9.326, 14.284], [0.999, 1.764, 8.66], [4.799, 6.3, 11.483], [2.16, 6.698, 7.488], [0.82, 7.206, 9.763], [6.638, 3.029, 14.814], [4.944, 6.432, 7.025], [1.363, 0.512, 6.007], [7.74, 2.316, 9.567], [10.38, 1.78, 14.079], [7.773, 0.113, 8.252], [3.368, 0.531, 9.848], [8.379, 9.39, 6.082], [8.1, 4.511, 13.149], [7.14, 9.61, 7.139], [4.124, 10.233, 6.888], [3.674, 7.267, 7.66], [5.754, 9.696, 13.011], [10.28, 2.947, 6.488], [0.019, 7.312, 11.175], [7.183, 0.488, 16.628], [1.409, 9.996, 11.798], [7.556, 1.931, 11.149], [0.593, 3.668, 12.224], [0.056, 8.493, 7.544], [9.87, 8.713, 6.092], [5.823, 9.99, 11.409], [0.724, 0.992, 11.777], [0.16, 8.925, 11.564], [5.453, 4.812, 13.492], [1.177, 4.87, 14.481], [1.567, 5.564, 17.049], [9.252, 5.818, 6.541], [8.962, 2.128, 7.026], [5.843, 8.555, 10.621], [0.456, 5.353, 15.9], [9.746, 4.379, 5.897], [3.961, 7.389, 9.255], [6.796, 8.162, 7.802], [7.65, 5.815, 6.947], [4.055, 0.388, 8.382], [0.745, 3.134, 7.804], [2.422, 9.877, 10.537], [5.213, 6.662, 23.072], [1.744, 4.24, 20.722], [5.043, 0.583, 19.068], [8.748, 5.594, 19.47], [5.212, 2.778, 24.545], [6.937, 8.154, 20.524], [3.463, 4.074, 24.175], [1.734, 0.534, 19.03], [1.713, 2.778, 24.547], [6.964, 9.325, 24.172], [10.463, 0.295, 22.786], [6.963, 2.824, 22.59], [6.952, 1.41, 19.237], [5.215, 8.03, 24.543], [5.213, 10.47, 24.597], [3.482, 1.842, 18.954], [3.461, 2.823, 22.59], [1.764, 5.62, 19.098], [3.463, 9.324, 24.172], [8.574, 9.427, 20.39], [6.961, 4.074, 24.175], [0.017, 3.107, 20.516], [5.417, 9.429, 20.232], [10.226, 6.781, 15.541], [3.463, 0.296, 22.783], [10.161, 10.007, 15.789], [8.711, 6.66, 23.073], [10.466, 8.075, 22.586], [7.841, 9.803, 17.61], [8.812, 1.662, 20.933], [10.463, 9.322, 24.174], [1.69, 1.705, 20.851], [3.464, 5.547, 22.786], [3.536, 6.999, 18.877], [10.443, 4.582, 19.057], [1.712, 6.66, 23.07], [1.721, 1.03, 17.115], [10.166, 7.122, 18.796], [10.383, 1.833, 18.878], [8.713, 8.029, 24.544], [8.712, 10.471, 24.602], [7.021, 3.003, 20.488], [5.46, 5.173, 17.135], [3.421, 4.486, 18.911], [10.464, 2.822, 22.593], [8.797, 0.547, 19.154], [10.48, 8.378, 20.406], [3.484, 3.135, 20.493], [1.684, 9.465, 20.586], [5.214, 1.411, 23.072], [3.464, 8.073, 22.588], [1.713, 5.22, 24.598], [5.212, 5.22, 24.599], [5.158, 5.651, 19.029], [1.713, 1.41, 23.074], [8.714, 2.779, 24.547], [5.347, 4.203, 20.483], [5.138, 1.696, 20.939], [8.709, 5.22, 24.601], [6.962, 5.546, 22.785], [1.65, 6.959, 20.755], [6.966, 8.075, 22.587], [1.712, 8.028, 24.542], [6.965, 0.298, 22.785], [1.714, 10.47, 24.6], [3.456, 8.361, 20.354], [10.462, 4.074, 24.177], [7.419, 4.196, 18.755], [5.194, 6.954, 20.922], [8.747, 6.946, 20.998], [8.715, 1.412, 23.076], [10.461, 5.546, 22.787], [9.888, 10.056, 13.739], [8.718, 4.205, 20.93], [8.115, 8.589, 13.818], [3.875, 6.713, 13.997], [7.588, 5.975, 15.448], [2.884, 9.033, 15.775], [3.662, 2.988, 15.982], [8.833, 6.405, 13.626], [10.435, 1.784, 16.314], [9.904, 4.126, 16.245], [3.404, 9.789, 18.817], [5.53, 6.454, 15.414], [7.6, 4.034, 16.464], [5.893, 8.542, 15.392], [7.037, 6.85, 18.986], [5.646, 0.705, 17.102], [9.512, 8.402, 17.002], [8.264, 1.697, 16.959]]}, "structure_after_r2SCAN": {"cell_angstrom": [10.5, 10.5, 30.0], "elements": "O O O O O O Si O O O O O Si Si O O Si O O Si O O Si Si O O O Si O Si Si O O O O O Si O O O Si O O Si Si Si O Si Si Si Si Si O O Si Si O O O O O Si O O Si O O O O O O O Hf O Hf Hf O Hf Hf Hf O Hf O O O O O O O Hf Hf O Hf Hf O O O O Hf O O O Hf O O O O Hf O O O O O Hf O O O Hf Hf Hf O Hf O O O Hf Hf O O O O O O O O O O Hf Hf O O O Hf O Dy O O O O Cs Cs Dy Dy O O Dy Dy O O O Dy O", "tags": "110111010000111101000011111101010110011010100010111110011111100110000001211121212222122121212111212211212112111221112111122221221122122221211122111111111111111111", "positions_angstrom": [[6.386, 2.728, 11.91], [1.599, 9.74, 13.251], [5.738, 10.232, 6.511], [7.396, 0.123, 14.861], [2.87, 4.772, 12.28], [4.566, 0.463, 10.898], [6.43, 6.566, 7.739], [0.666, 6.343, 12.283], [1.25, 0.537, 7.624], [0.655, 1.933, 5.504], [3.642, 8.702, 6.949], [6.142, 5.999, 9.261], [6.676, 3.697, 13.22], [5.265, 7.086, 10.166], [10.058, 1.331, 9.283], [7.155, 0.318, 11.092], [0.728, 7.141, 8.14], [2.312, 1.806, 9.634], [9.621, 7.134, 5.593], [8.644, 1.46, 8.478], [10.139, 5.967, 7.897], [3.02, 0.403, 5.831], [4.159, 5.642, 12.758], [10.402, 2.208, 12.408], [10.558, 9.699, 18.51], [8.892, 2.002, 11.9], [8.93, 6.929, 11.275], [1.328, 4.914, 12.732], [0.461, 9.756, 5.398], [6.747, 9.265, 14.176], [0.999, 1.764, 8.66], [4.848, 6.343, 11.498], [2.16, 6.698, 7.488], [0.842, 7.2, 9.75], [6.689, 2.965, 14.654], [4.944, 6.432, 7.025], [1.363, 0.512, 6.007], [7.725, 2.343, 9.518], [10.371, 1.784, 13.971], [7.773, 0.113, 8.252], [3.339, 0.518, 9.829], [8.379, 9.39, 6.082], [8.001, 4.517, 12.893], [7.14, 9.61, 7.139], [4.124, 10.233, 6.888], [3.674, 7.267, 7.66], [5.749, 9.661, 12.945], [10.28, 2.947, 6.488], [-0.064, 7.315, 11.088], [7.257, 0.459, 16.463], [1.345, 9.974, 11.701], [7.507, 1.911, 11.077], [0.532, 3.652, 12.077], [0.056, 8.493, 7.544], [9.87, 8.713, 6.092], [5.802, 9.974, 11.35], [0.684, 0.978, 11.678], [0.08, 8.918, 11.492], [5.34, 4.699, 13.409], [1.186, 4.803, 14.339], [1.611, 5.545, 16.864], [9.252, 5.818, 6.541], [8.962, 2.128, 7.026], [5.856, 8.561, 10.549], [0.473, 5.324, 15.746], [9.746, 4.379, 5.897], [3.961, 7.389, 9.255], [6.796, 8.162, 7.802], [7.65, 5.815, 6.947], [4.055, 0.388, 8.382], [0.745, 3.134, 7.804], [2.358, 9.851, 10.44], [5.306, 6.647, 22.862], [1.831, 4.211, 20.527], [5.128, 0.547, 18.878], [8.838, 5.548, 19.277], [5.305, 2.763, 24.335], [7.034, 8.119, 20.311], [3.555, 4.059, 23.965], [1.832, 0.498, 18.828], [1.806, 2.764, 24.338], [7.057, 9.31, 23.963], [10.556, 0.28, 22.577], [7.056, 2.809, 22.381], [7.042, 1.365, 19.054], [5.308, 8.015, 24.333], [5.305, 10.455, 24.387], [3.575, 1.806, 18.748], [3.554, 2.808, 22.38], [1.845, 5.587, 18.911], [3.556, 9.31, 23.963], [8.661, 9.389, 20.188], [7.053, 4.059, 23.965], [0.108, 3.074, 20.31], [5.512, 9.389, 20.028], [10.214, 6.733, 15.384], [3.556, 0.281, 22.573], [10.186, 10.003, 15.665], [8.804, 6.645, 22.863], [10.559, 8.06, 22.377], [7.892, 9.764, 17.441], [8.912, 1.633, 20.725], [10.556, 9.307, 23.964], [1.78, 1.677, 20.644], [3.557, 5.532, 22.576], [3.63, 6.97, 18.666], [10.534, 4.54, 18.868], [1.805, 6.645, 22.861], [1.811, 0.982, 16.918], [10.256, 7.083, 18.603], [10.47, 1.796, 18.665], [8.806, 8.014, 24.334], [8.805, 10.456, 24.392], [7.109, 2.97, 20.284], [5.558, 5.079, 16.982], [3.504, 4.458, 18.72], [10.557, 2.807, 22.383], [8.886, 0.512, 18.97], [10.574, 8.343, 20.204], [3.567, 3.099, 20.285], [1.778, 9.432, 20.38], [5.307, 1.396, 22.862], [3.557, 8.058, 22.378], [1.805, 5.205, 24.388], [5.305, 5.205, 24.39], [5.236, 5.61, 18.862], [1.806, 1.395, 22.865], [8.807, 2.765, 24.338], [5.432, 4.167, 20.294], [5.224, 1.664, 20.731], [8.802, 5.205, 24.391], [7.054, 5.531, 22.575], [1.743, 6.932, 20.553], [7.059, 8.06, 22.378], [1.805, 8.014, 24.332], [7.058, 0.283, 22.575], [1.807, 10.455, 24.39], [3.552, 8.329, 20.144], [10.555, 4.059, 23.967], [7.506, 4.145, 18.578], [5.288, 6.92, 20.71], [8.836, 6.913, 20.792], [8.808, 1.397, 22.866], [10.553, 5.532, 22.577], [9.835, 10.072, 13.636], [8.806, 4.177, 20.741], [8.125, 8.527, 13.679], [3.805, 6.627, 13.944], [7.56, 5.898, 15.223], [2.901, 8.974, 15.61], [3.77, 2.882, 15.734], [8.822, 6.357, 13.453], [10.509, 1.778, 16.184], [9.92, 4.113, 16.108], [3.498, 9.752, 18.619], [5.516, 6.398, 15.307], [7.631, 3.995, 16.296], [5.944, 8.483, 15.299], [7.134, 6.812, 18.773], [5.721, 0.693, 16.913], [9.56, 8.366, 16.848], [8.335, 1.661, 16.785]]}, "notes_on_the_results": {"known_limit": "Where our DFT code holds a lanthanide's 4f shell in the core, it uses pslibrary's PAW files with an added f projector. That projector was set by agreement with VASP, so a repeat in VASP isn't wholly independent. "}, "run_times": ["melt and quench of 2 cells with the learned potential PET-MAD, 64 runs (162 atoms): 1,912 to 5,877 s each on 4 vCPUs (AMD EPYC, Intel Xeon).", "r²SCAN relaxation in our DFT code, 126 runs (162 atoms): 134 to 1,678 s each on 16 vCPUs (AMD EPYC, Intel Xeon).", "HSE06 single point in our DFT code, 4 runs (162 atoms): 499 to 772 s each on 16 vCPUs (AMD EPYC)."]}